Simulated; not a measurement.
{"formula": "Mn2Al", "space_group": "I4/mmm", "property": "electric field gradients and quadrupole couplings", "method": {"name": "r²SCAN", "program": "dft", "known_error": "In our tests on 74 crystals, none a known magnet or with a U, 83 quadrupole couplings lay typically 10% from the measured ones, but small ones can be far off, and in four salts with nearly degenerate d orbitals Fe's Mössbauer splittings were mostly 1.6 to 3 times too large."}, "notes": ["The gradients are for atoms at rest. Vzz is the tensor's principal value of largest size. A coupling is the size of eQVzz/h, for the isotope's tabulated quadrupole moment Q (Stone, IAEA, INDC(NDS)-0833, 2021).", "The gradients are those of the magnetic state, whose order, uneven filling of the orbitals or slight distortion can give a site a gradient or an asymmetry that the structure's symmetry forbids. Where it makes a site's atoms differ, the largest is given. An NQR line leaves out the hyperfine field of that order, which would split it.", "The remaining notes are on the crystal's structure and ground state.", "r²SCAN can give a metal moments that are too large, or that the real one lacks, and can choose the wrong order.", "r²SCAN's large moments on Mn made several metals' volumes over 5% too large in our tests."], "caution": "Some of these results are doubtful; see the notes after them.", "values": {"sites": {"Mn": {"Vzz_1e21_V_per_m2": 3.06, "asymmetry": 0.0, "isotope": "55Mn", "quadrupole_coupling_size_MHz": 24.4, "highest_NQR_line_MHz": 7.32}, "Al": {"Vzz_1e21_V_per_m2": -0.52, "asymmetry": 0.0, "Vzz_axis": "along c", "isotope": "27Al", "quadrupole_coupling_size_MHz": 1.85, "highest_NQR_line_MHz": 0.556}}}, "structure": {"cell": {"a": 2.751, "c": 10.715}, "sites": [["Mn", "4e", 0, 0, 0.3328], ["Al", "2a", 0, 0, 0]], "relaxed_in": "r²SCAN", "starting_structure": "a calculated one from the Open Quantum Materials Database"}, "ground_state": {"method": "r²SCAN", "program": "dft", "energy_above_hull_meV_per_atom": 38, "magnetic_order": "antiferromagnetic"}, "notes_on_the_results": {"notes": ["By Löwdin's projections, Al's p orbital along the axis of Vzz holds 1.02 electrons, and the two across it 0.84 each on average. These counts move charge from anions to cations, so they compare only between sites with like neighbours, and to about 0.03 electron. In our tests an imbalance of under 0.2 electron followed the gradient poorly.", "At Mn, a coarser mesh of k-points may change the gradient by up to a quarter, or by 0.04 × 10²¹ V/m² where it is small.", "The remaining notes are on the crystal's structure and ground state.", "The crystal's relaxation moved far from the starting structure."]}, "run_times": {"this_property": ["r²SCAN single point with electric field gradients, 2 runs (3 atoms, spin-polarised): 41 s (24,696 k-points) and 41 s (10,800 k-points) on 16 vCPUs.", "r²SCAN single point (3 atoms, 6,561 k-points, spin-polarised): 62 s on 4 vCPUs (AMD EPYC).", "Together these used 26 vCPU-minutes."]}}